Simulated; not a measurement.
{"formula": "SrIrPdGaSn", "space_group": "P4/nmm", "property": "relaxed structure and formation energy", "method": {"name": "r²SCAN", "program": "our DFT code", "known_error": "On alloys and other crystals with few anions or none in our tests, it missed measured formation enthalpies by 0.05 eV per atom and volumes by 1.5% on average. Its competing phases and elements may have used any of our builds. Put on one zero, their energies agreed within 0.13 meV per atom in nine of ten, but about one magnetic run in fifty ended in another state."}, "notes": ["A learned potential took the relaxation's first steps, and DFT finished it. No distortion of lower symmetry was looked for, except any that an order of spins or orbitals brings, so the crystal may be unstable against one.", "The values with spin–orbit coupling rest on a further run, with no atom moved. All the others leave it out. In our tests on six compounds, our DFT code and VASP differed by 0.01 eV per atom on average in the coupling's effect on the formation energy.", "The hull is built from a list of measured and predicted phases of these elements, in the same method. Most of those were relaxed by a learned potential and then loosely by DFT, which in a few left the potential's cell as it was.", "In our tests the cohesive energies of 22 transition metals missed by 0.4 eV per atom on average, and a compound carries its elements' errors in proportion.", "The states at the Fermi level are averaged over about 0.1 eV.", "Our list of phases has no other structure of this formula, so none was compared.", "r²SCAN puts grey tin, the reference for Sn, about 0.1 eV per atom too far below white tin, the metal (against the real difference in Mehl et al., arXiv:2010.07168). So a metal's formation energy can be about 0.1 eV too high for each Sn atom, as our fit to measured intermetallics also finds, with a wide scatter. That changes its energy above the hull only where elemental Sn is a competing phase."], "structure": {"origin_choice": 2, "cell": {"a": 4.441, "c": 10.622}, "sites": [["Sr", "2c", 0.25, 0.25, 0.226], ["Ir", "2a", 0.75, 0.25, 0], ["Pd", "2c", 0.25, 0.25, 0.6472], ["Ga", "2c", 0.25, 0.25, 0.8909], ["Sn", "2b", 0.75, 0.25, 0.5]], "relaxed_in": "r²SCAN", "before_relaxation": {"source": "a calculated one from the Open Quantum Materials Database", "space_group": "P4/nmm", "origin_choice": 2, "cell": {"a": 4.482, "c": 10.702}, "sites": [["Sr", "2c", 0.25, 0.25, 0.2265], ["Ir", "2a", 0.75, 0.25, 0], ["Pd", "2c", 0.25, 0.25, 0.6481], ["Ga", "2c", 0.25, 0.25, 0.8903], ["Sn", "2b", 0.75, 0.25, 0.5]]}}, "values": {"formation_energy_eV_per_atom": -0.654, "energy_above_hull_meV_per_atom": 56, "cohesive_energy_eV_per_atom": 4.48, "band_gap_eV": 0.0, "states_at_fermi_level_per_eV_per_atom": 0.45, "unenhanced_sommerfeld_coefficient_mJ_per_K2_per_mol_of_atoms": 1.07, "density_g_per_cm3": 9.11, "volume_Å3_per_atom": 20.95, "magnetic_order": "none", "formation_energy_with_spin_orbit_eV_per_atom": -0.64, "band_gap_with_spin_orbit_eV": 0.0, "states_at_fermi_level_with_spin_orbit_per_eV_per_atom": 0.46, "dimensions_of_bonding": 3, "is_polar": false, "nearest_neighbours_Å": {"Ir–Ga": 2.5, "Pd–Ga": 2.59, "Pd–Sn": 2.72, "Sr–Ir": 3.27}, "neighbours": {"Sr": "4 Ir at 3.27 Å, 5 Ga (4 at 3.38 and 1 at 3.56 Å), 4 Pd at 3.42 Å and 4 Sn at 3.66 Å", "Ir": "4 Ga at 2.50 Å, 4 Ir at 3.14 Å and 4 Sr at 3.27 Å", "Pd": "1 Ga at 2.59 Å, 4 Sn at 2.72 Å and 4 Sr at 3.42 Å", "Ga": "4 Ir at 2.50 Å, 1 Pd at 2.59 Å and 4 Sr at 3.38 Å", "Sn": "4 Pd at 2.72 Å, 4 Sn at 3.14 Å and 4 Sr at 3.66 Å [distorted cuboctahedron]"}, "shortest_distances_of_other_pairs_Å": {"Ga–Ga": 3.9}, "lowest_mixture_of_other_formulas": [{"formula": "SrIr2Ga2", "space_group": "Fddd", "share_of_atoms": 0.5, "formation_energy_eV_per_atom": -0.674, "structure_is_by_analogy": true}, {"formula": "SrPd2Sn2", "space_group": "P2_1/m", "share_of_atoms": 0.5, "formation_energy_eV_per_atom": -0.747, "structure_is_from": "OQMD"}], "energy_above_that_mixture_meV_per_atom": 56}, "notes_on_the_results": {"notes": ["The formation energy is relative to fcc Sr (ferromagnetic in r²SCAN, unlike the real metal; the moments lower that metal by about 8 meV per Sr atom), fcc Ir, fcc Pd (ferromagnetic in r²SCAN, unlike the real metal; the moments lower that metal by about 10 meV per Pd atom), α-Ga and grey Sn.", "No lower state came from starting with parallel or opposed spins."]}, "run_times": {"relaxation_and_ground_state": ["The learned potential PET-MAD, first guess at the structure, which DFT may not use (10 atoms): 11 s on 4 vCPUs (AMD EPYC).", "Our DFT code, r²SCAN single point, 9 runs: from 12 s (10 atoms, 75 k-points, spin-polarised) to 37 s (20 atoms, 72 k-points, spin-polarised, light settings) on 4 vCPUs (Intel Xeon), summing to 3.5 min.", "Our DFT code, r²SCAN single point, 2 runs (20 atoms, 72 k-points, spin-polarised, light settings): 20 to 26 s each on 16 vCPUs (Intel Xeon).", "Our DFT code, r²SCAN relaxation, 2 runs (10 atoms, 5 steps): 11 s (196 k-points) and 17 s (432 k-points) on 16 vCPUs (Intel Xeon).", "Our DFT code, r²SCAN single point with band energies (10 atoms, 256 k-points, bands at 121 k-points): 14 s on 16 vCPUs (Intel Xeon).", "Our DFT code, r²SCAN single point with density of states (10 atoms, 147 k-points, 1,176-point k-mesh for the density of states): 8 s on 16 vCPUs (Intel Xeon).", "Our DFT code, r²SCAN+SOC single point with density of states (10 atoms, 147 k-points, 1,176-point k-mesh for the density of states): 37 s on 16 vCPUs (Intel Xeon).", "Together these used 50 vCPU-minutes."]}}